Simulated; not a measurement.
{"formula": "CaLaMnNbO6", "space_group": "Pc", "property": "orbital make-up of the electronic states", "method": {"name": "r²SCAN+U (U = 1.7 eV on Mn), with Löwdin's projections of the states", "program": "our DFT code", "known_error": "In our tests on eleven compounds of Cr to Ni, VASP's U, which acts on other orbitals than our DFT code's, gave the d states 1 to 9 points more of the valence edge, in one made the lowest empty state another band's, and moved the d states' centre up by up to 0.4 eV and the anion's p down by up to 0.6 in the five where those were compared, while another choice of orbitals often changes a share by 10 to 60% of itself."}, "notes": ["Our DFT code projects the states on free atoms' orbitals, made orthogonal by Löwdin's method, and our own script averages over energy, so counts and shares are approximate.", "A shell's centre is the mean energy of the middle 80% of its filled states, over all its element's atoms, and its marks are the means around their 10% and 90% points. Its count includes its share of the bonds, so a formally empty shell has one too.", "What a shell has below the lowest energy that is counted, as in the 2s bands of N, O and F, is left out, so its count can be short.", "Energies are from the valence-band top, and states are counted down to −12 eV. A shell may have gaps between its marks, so its centre is a mean and needn't be a level. Weight in a distant band can pull a mark far out, and the centre too.", "The U lowers the filled states of the shell that it acts on and raises the empty ones, so these figures depend on its size.", "The shares of the highest filled and the lowest empty state are means over any states that are degenerate with them. Those within 0.3 eV can differ, since a flatter band nearby can outweigh that state.", "The rest of the states lies in shells that aren't named, such as most elements' outer s, or in no orbital, as between the atoms. Most metals' empty p shells aren't projected on, so their neighbours' counts and shares take in part of that weight.", "The empty d shell of Ca is projected on for the shares, and not for the counts.", "The d shells of Ca and La are wide enough to take in part of the neighbours' states, so their weight in the filled states can be too high.", "The f shell of La is empty in the free atom, so its count is mixed in from other states, and its weight in the filled states depends much on the projection.", "r²SCAN puts the empty f levels of La too low, so their share of the lowest empty states can be too high.", "The remaining notes are on the crystal's structure and ground state.", "In our tests on oxides of divalent Mn or Ni, the gap in r²SCAN with a U was mostly too narrow, by up to 1.8 eV.", "r²SCAN+U can choose the wrong magnetic order, or give one to a crystal that really has none."], "structure": {"cell": {"a": 5.579, "b": 5.761, "c": 9.724, "beta": 124.86}, "sites": [["Ca", "2a", 0, 0.1952, 0], ["La", "2a", 0.4706, 0.2987, 0.4962], ["Mn", "2a", 0.2329, 0.2492, 0.7487], ["Nb", "2a", 0.7317, 0.2468, 0.2466], ["O", "2a", 0.0685, 0.0539, 0.2978], ["O", "2a", 0.3947, 0.4363, 0.1996], ["O", "2a", 0.4872, 0.0363, 0.693], ["O", "2a", 0.5999, 0.2833, 0.0102], ["O", "2a", 0.8762, 0.21, 0.4873], ["O", "2a", 0.9758, 0.4663, 0.8058]], "relaxed_in": "r²SCAN+U (U = 1.7 eV on Mn)", "starting_structure": "a calculated one from the Materials Project"}, "values": {"filled_shells": {"La 5d": {"electrons_per_atom": 1.2, "centre_eV": -4.04, "lower_mark_eV": -5.5, "upper_mark_eV": -2.4}, "La 4f": {"electrons_per_atom": 0.2, "centre_eV": -3.01, "lower_mark_eV": -4.8, "upper_mark_eV": -1.8}, "Mn 3d": {"electrons_per_atom": 5.2, "centre_eV": -2.4, "lower_mark_eV": -4.9, "upper_mark_eV": -0.2}, "Nb 4d": {"electrons_per_atom": 2.5, "centre_eV": -4.9, "lower_mark_eV": -5.7, "upper_mark_eV": -3.1}, "O 2p": {"electrons_per_atom": 5.0, "centre_eV": -3.43, "lower_mark_eV": -5.3, "upper_mark_eV": -1.9}}, "shares_within_0.3_eV_of_the_valence_band_top_percent": {"Mn 3d": 52, "O 2p": 39, "Nb 4d": 3, "La 5d": 1, "the rest": 5}, "shares_within_0.3_eV_of_the_conduction_band_bottom_percent": {"Nb 4d": 58, "O 2p": 18, "La 4f": 6, "La 5d": 6, "Mn 3d": 4, "Ca 3d": 2, "the rest": 5}, "shares_of_the_highest_filled_state_percent": {"Mn 3d": 51, "O 2p": 42, "Nb 4d": 1, "La 5d": 1, "the rest": 5}, "shares_of_the_lowest_empty_state_percent": {"Nb 4d": 56, "O 2p": 16, "La 4f": 8, "Mn 3d": 8, "La 5d": 4, "Ca 3d": 2, "the rest": 6}}, "ground_state": {"method": "r²SCAN+U", "program": "our DFT code", "energy_above_hull_meV_per_atom": 0, "magnetic_order": "antiferromagnetic"}, "run_times": {"this_property": ["Our DFT code, r²SCAN+U single point with density of states, 2 runs (40 atoms, 45 k-points, 360-point k-mesh for the density of states, spin-polarised): 13 to 14 min each on 16 vCPUs (AMD EPYC).", "Of these, the runs added for the analysis of the shells (methods run: r²SCAN+U) used 3.3 vCPU-hours.", "Of these, the runs added for the analysis of the band edges (methods run: r²SCAN+U) used 3.6 vCPU-hours.", "A calculation may also rest on runs that weren't added for it."]}}